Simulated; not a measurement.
{"material": "amorphous SiO₂/largely crystalline HfO₂ with an oxide layer of Ge, at 10.9×10¹⁴ cations/cm²", "family": "thinner and thicker dipole layers between amorphous silica and largely crystalline hafnia", "design": {"dopant": "Ge", "codopant": null, "share": 50, "cations": 12}, "added_cations_1e14_per_cm2": {"Ge": 10.88}, "method": "Learned potentials made this structure. NEP89 quenched the two films, and PET-MAD relaxed them, and then, with every mass set to 25 u, melted the middle of the stack at 5000 K, held it at 3200 K for 4.5 ps, cooled it to 1400 K in 9 ps and then to 100 K, and relaxed it. r²SCAN at 500 eV (PAW, Γ point, dipole correction) then relaxed it for up to 12 steps, towards 0.12 eV/Å. Atoms tagged 0 stayed where the potentials put them, and those tagged 2 moved as one body. The undoped stacks' and crystalline oxides' values were calculated beforehand in the DFT code, with the same PAW files. A threshold shift is the vacuum step of a blank, which is the same stack with a layer of HfO₂, less this stack's. The blank's layer has as many cations as this one. What HSE06 adds to the blank is taken from a blank with eight. No cell was tested for whether bonds still join the silica to the hafnia.", "check_against_measurements": "At this dose the method failed its check. With La, Al and Y, mean shifts from the blank were 0.37 V off, where predicting no shift gives 0.29, though the three came out in the measured order. From the stack with no layer, which wasn't the check's zero, they were 0.20 V off. The measured values were interpolated or scaled from other doses, and the other elements and quantities are unchecked at this one. No measured shift was compared for Ge.", "limits": "There is no silicon channel, gate metal or fixed charge, and the layer was put at the interface by hand. The potentials have no explicit long-range electrostatics. PET-MAD's energies favour large dipoles more than r²SCAN's do, so it probably exaggerates differences between layers. The slab's free faces can set its gap. The melt's height is fixed by an assumed volume for each oxide, which the added thickness mostly repeats.", "note": "This is one small glass. Its step scatters from glass to glass by 0.6 to 1.2 V, depending on the layer, so only the mean of many is a prediction. A state's shares are as the DFT code divides it among the atoms, and another division would give other shares.", "zero_of_the_shifts": "The blank only adds HfO₂ to HfO₂, which should shift nothing, yet its vacuum step lies 0.41 ± 0.05 V from that of the stack with no layer, for an unknown cause. So the zero of these shifts is unsure by about that much, and those from the blank were mostly more negative than the measured ones. This layer's mean shift is negative from the blank and positive from the stack with no layer, so the calculation doesn't show which way it moves a threshold.", "threshold_shift_of_all_cells_V": {"mean": -0.323, "standard_error": 0.074, "cells": 127, "mean_from_the_stack_with_no_layer": 0.088}, "r2SCAN": {"vacuum_step_hafnia_less_silica_eV": -2.262, "slab_gap_eV": 3.741, "highest_filled_state_shares": {"Si": 0.0, "O": 0.96, "Hf": 0.03, "Ge": 0.01}, "lowest_empty_state_shares": {"Si": 0.01, "O": 0.57, "Hf": 0.12, "Ge": 0.3}, "threshold_shift_V": -0.299, "largest_force_left_eV_per_angstrom": 0.089, "dopants": {"Ge": {"effective_coordination_number": 4.0, "oxygen_bond_angstrom": 1.768, "share_of_its_oxygens_on_Si": 0.29, "share_of_its_oxygens_on_Hf": 0.58}}, "Si_O_Si_bridges": 42, "oxygens_on_one_Si": 12, "O_O_bonds": 0}, "structure_from_the_learned_potentials": {"cell_angstrom": [10.5, 10.5, 30.0], "elements": "Si O O O O O Si Si Si O O Si O O O O Si O Si O O Si Si O O O Si O O Si O O Si Si O Si O Si O O Si Si Si O O O O O Si O O O O O O O O O Si O O O Si O Si O Si O O O Si O Hf Hf Hf O O O O O O O O O O O O Hf Hf Hf O O Hf Hf Hf O Hf Hf O Hf Hf O O O O O Hf O O O Hf Hf O Hf O O O Hf O Hf O O O O O O O O Hf O O O O O O Hf Hf Hf O Hf O O O O Ge Ge O O O O O Ge O O Ge O O Ge O O O O Ge Ge O O Ge O Ge O Ge O O O O O O Ge O Ge", "tags": "111000101110100101011000000101000111100011001001010100101011011010010101222211222112211111121122212121211122111121112212211112222212212122211122111111111111111111111111111111111111", "positions_angstrom": [[8.638, 4.294, 10.754], [8.999, 5.396, 9.638], [6.376, 1.181, 10.09], [1.648, 9.165, 5.41], [3.771, 7.743, 5.032], [7.476, 1.032, 5.673], [3.458, 2.399, 11.871], [8.667, 5.42, 8.086], [7.801, 6.259, 13.063], [0.525, 10.165, 12.317], [4.699, 3.019, 11.026], [5.131, 8.196, 5.819], [9.585, 8.592, 10.757], [7.151, 5.95, 7.967], [3.136, 3.356, 6.976], [7.499, 7.564, 12.122], [9.757, 3.975, 6.064], [8.471, 5.113, 12.13], [4.71, 3.02, 6.948], [2.034, 2.52, 11.112], [1.657, 4.254, 9.206], [0.182, 9.459, 6.026], [2.316, 7.725, 5.729], [6.136, 0.165, 7.696], [9.752, 8.157, 5.689], [8.655, 4.036, 7.253], [6.038, 0.501, 6.136], [1.829, 9.235, 10.289], [9.465, 2.635, 5.259], [1.133, 3.811, 10.694], [4.958, 1.707, 6.01], [1.26, 6.576, 5.31], [10.224, 6.617, 5.874], [3.419, 8.909, 10.499], [3.575, 1.544, 15.177], [5.874, 2.697, 9.95], [1.029, 2.775, 15.796], [5.891, 5.716, 6.978], [1.317, 1.88, 8.277], [0.708, 3.971, 6.781], [6.005, 10.314, 9.324], [4.148, 2.96, 14.58], [0.189, 0.71, 8.436], [9.818, 6.382, 7.446], [7.695, 1.949, 19.239], [0.458, 9.828, 7.602], [9.933, 0.17, 5.31], [7.229, 3.576, 10.289], [9.016, 1.282, 6.027], [10.033, 3.417, 10.798], [6.062, 6.858, 5.804], [10.364, 0.416, 9.95], [9.345, 1.273, 7.647], [4.539, 5.926, 7.869], [3.636, 7.502, 9.725], [2.402, 7.455, 7.339], [8.63, 6.696, 14.402], [9.585, 5.311, 5.136], [0.35, 9.637, 10.814], [3.294, 3.254, 13.249], [4.741, 8.423, 7.39], [4.463, 9.923, 9.744], [1.133, 5.382, 13.186], [5.104, 2.772, 8.492], [8.062, 8.889, 11.322], [5.697, 9.625, 5.313], [1.774, 3.389, 7.846], [1.535, 5.058, 11.656], [5.662, 4.224, 6.378], [0.181, 4.176, 13.653], [3.788, 7.325, 8.146], [7.054, 9.258, 10.072], [4.366, 4.655, 24.528], [7.866, 9.908, 24.546], [6.116, 1.991, 23.431], [7.866, 0.876, 23.154], [2.622, 7.592, 21.331], [3.732, 8.906, 19.192], [6.118, 8.613, 24.915], [4.367, 3.402, 22.943], [7.87, 8.657, 22.96], [4.907, 9.802, 14.476], [6.209, 2.243, 21.361], [6.114, 5.802, 24.96], [6.113, 0.557, 24.967], [7.776, 7.334, 19.88], [6.768, 4.277, 16.425], [4.62, 5.048, 17.339], [2.817, 0.211, 18.822], [9.708, 1.048, 18.51], [8.846, 2.178, 16.982], [4.366, 0.875, 23.146], [8.2, 9.112, 20.928], [9.71, 6.34, 19.603], [4.366, 9.909, 24.543], [0.866, 0.876, 23.146], [0.866, 4.657, 24.533], [7.883, 3.399, 20.695], [4.368, 8.655, 22.959], [6.505, 0.356, 18.761], [7.864, 4.655, 24.531], [8.975, 7.006, 17.702], [2.616, 0.559, 24.964], [3.888, 6.017, 19.39], [5.598, 7.462, 21.218], [0.993, 7.763, 19.262], [2.618, 7.245, 23.44], [9.612, 3.363, 24.906], [2.662, 10.259, 21.165], [9.74, 10.153, 21.419], [4.513, 2.943, 20.544], [0.91, 9.222, 20.932], [9.619, 8.616, 24.916], [4.415, 9.298, 20.972], [9.613, 2.309, 21.198], [0.159, 0.238, 16.99], [7.867, 6.131, 23.148], [9.615, 1.994, 23.435], [3.695, 6.704, 16.556], [9.618, 7.246, 23.441], [2.618, 5.804, 24.961], [4.537, 1.002, 19.649], [6.344, 9.95, 20.649], [9.459, 4.839, 20.987], [2.555, 2.724, 21.083], [2.617, 3.364, 24.898], [0.861, 3.403, 22.949], [9.617, 0.558, 24.968], [2.616, 1.992, 23.429], [7.866, 3.403, 22.946], [0.363, 2.978, 18.807], [9.616, 5.804, 24.961], [0.868, 6.128, 23.147], [8.384, 4.544, 18.849], [0.866, 8.654, 22.959], [0.663, 3.565, 20.848], [0.866, 9.91, 24.542], [6.117, 7.246, 23.439], [6.115, 3.361, 24.9], [1.53, 0.705, 15.719], [1.214, 5.367, 19.972], [6.117, 6.28, 18.278], [4.367, 6.128, 23.142], [2.616, 8.616, 24.913], [1.473, 3.287, 17.449], [4.537, 0.178, 15.947], [0.461, 6.879, 13.142], [9.818, 9.192, 14.683], [8.291, 3.04, 14.242], [4.141, 4.077, 15.707], [8.249, 10.117, 12.442], [8.363, 3.853, 17.242], [3.727, 8.713, 12.084], [2.141, 4.904, 17.305], [6.867, 3.939, 14.627], [0.748, 7.14, 15.956], [10.29, 1.327, 14.335], [5.619, 6.206, 20.032], [9.792, 7.592, 21.239], [3.095, 10.097, 16.826], [6.06, 4.665, 20.701], [2.485, 1.883, 17.625], [2.203, 6.164, 15.894], [10.181, 7.493, 14.59], [5.687, 0.884, 16.995], [0.9, 0.184, 19.432], [3.565, 9.96, 13.3], [2.146, 9.934, 14.293], [9.705, 10.415, 13.421], [9.628, 4.477, 16.179], [9.937, 3.181, 14.892], [2.346, 5.544, 14.274], [3.759, 0.861, 12.255], [5.696, 2.738, 14.168], [4.529, 3.634, 18.708], [6.491, 8.995, 17.747], [6.547, 5.448, 13.768], [2.342, 6.742, 19.82], [8.477, 10.025, 19.047], [7.416, 7.61, 18.11]]}, "structure_after_r2SCAN": {"cell_angstrom": [10.5, 10.5, 30.0], "elements": "Si O O O O O Si Si Si O O Si O O O O Si O Si O O Si Si O O O Si O O Si O O Si Si O Si O Si O O Si Si Si O O O O O Si O O O O O O O O O Si O O O Si O Si O Si O O O Si O Hf Hf Hf O O O O O O O O O O O O Hf Hf Hf O O Hf Hf Hf O Hf Hf O Hf Hf O O O O O Hf O O O Hf Hf O Hf O O O Hf O Hf O O O O O O O O Hf O O O O O O Hf Hf Hf O Hf O O O O Ge Ge O O O O O Ge O O Ge O O Ge O O O O Ge Ge O O Ge O Ge O Ge O O O O O O Ge O Ge", "tags": "111000101110100101011000000101000111100011001001010100101011011010010101222211222112211111121122212121211122111121112212211112222212212122211122111111111111111111111111111111111111", "positions_angstrom": [[8.619, 4.296, 10.745], [8.995, 5.396, 9.637], [6.364, 1.177, 10.092], [1.648, 9.165, 5.41], [3.771, 7.743, 5.032], [7.476, 1.032, 5.673], [3.428, 2.414, 11.861], [8.667, 5.42, 8.086], [7.739, 6.271, 13.016], [0.484, 10.127, 12.295], [4.686, 3.002, 11.025], [5.131, 8.196, 5.819], [9.557, 8.58, 10.712], [7.151, 5.95, 7.967], [3.136, 3.356, 6.976], [7.461, 7.566, 12.064], [9.757, 3.975, 6.064], [8.441, 5.121, 12.116], [4.71, 3.02, 6.948], [2.008, 2.538, 11.1], [1.647, 4.262, 9.2], [0.182, 9.459, 6.026], [2.316, 7.725, 5.729], [6.136, 0.165, 7.696], [9.752, 8.157, 5.689], [8.655, 4.036, 7.253], [6.038, 0.501, 6.136], [1.807, 9.238, 10.261], [9.465, 2.635, 5.259], [1.108, 3.824, 10.68], [4.958, 1.707, 6.01], [1.26, 6.576, 5.31], [10.224, 6.617, 5.874], [3.394, 8.92, 10.482], [3.463, 1.591, 15.17], [5.863, 2.693, 9.948], [0.913, 2.785, 15.77], [5.891, 5.716, 6.978], [1.317, 1.88, 8.277], [0.708, 3.971, 6.781], [5.983, 10.32, 9.31], [4.067, 2.992, 14.57], [0.189, 0.71, 8.436], [9.818, 6.382, 7.446], [7.596, 2.004, 19.227], [0.458, 9.828, 7.602], [9.933, 0.17, 5.31], [7.212, 3.579, 10.285], [9.016, 1.282, 6.027], [10.012, 3.419, 10.788], [6.062, 6.858, 5.804], [10.346, 0.422, 9.949], [9.345, 1.273, 7.647], [4.539, 5.926, 7.869], [3.64, 7.51, 9.726], [2.402, 7.455, 7.339], [8.534, 6.716, 14.374], [9.585, 5.311, 5.136], [0.324, 9.62, 10.783], [3.251, 3.292, 13.222], [4.741, 8.423, 7.39], [4.437, 9.944, 9.74], [1.062, 5.408, 13.157], [5.104, 2.772, 8.492], [8.034, 8.884, 11.265], [5.697, 9.625, 5.313], [1.774, 3.389, 7.846], [1.488, 5.082, 11.636], [5.662, 4.224, 6.378], [0.126, 4.183, 13.609], [3.788, 7.325, 8.146], [7.026, 9.246, 10.024], [4.26, 4.798, 24.494], [7.76, 10.05, 24.512], [6.009, 2.133, 23.397], [7.76, 1.018, 23.12], [2.522, 7.694, 21.303], [3.594, 8.951, 19.167], [6.011, 8.756, 24.881], [4.261, 3.545, 22.909], [7.763, 8.8, 22.927], [4.812, 9.825, 14.483], [6.107, 2.355, 21.328], [6.007, 5.945, 24.927], [6.006, 0.699, 24.933], [7.664, 7.404, 19.84], [6.688, 4.354, 16.366], [4.562, 5.102, 17.29], [2.704, 0.298, 18.791], [9.604, 1.102, 18.474], [8.721, 2.225, 16.961], [4.26, 1.017, 23.112], [8.08, 9.2, 20.883], [9.623, 6.437, 19.57], [4.259, 10.052, 24.509], [0.759, 1.019, 23.113], [0.759, 4.799, 24.499], [7.785, 3.492, 20.641], [4.262, 8.797, 22.926], [6.404, 0.43, 18.72], [7.758, 4.798, 24.498], [8.88, 7.062, 17.667], [2.51, 0.702, 24.93], [3.792, 6.077, 19.391], [5.486, 7.561, 21.179], [0.879, 7.863, 19.236], [2.511, 7.388, 23.406], [9.506, 3.506, 24.872], [2.547, 10.364, 21.123], [9.611, 10.261, 21.373], [4.418, 3.028, 20.498], [0.785, 9.333, 20.899], [9.513, 8.758, 24.883], [4.297, 9.389, 20.933], [9.518, 2.435, 21.182], [0.054, 0.285, 16.962], [7.76, 6.273, 23.114], [9.509, 2.136, 23.401], [3.591, 6.744, 16.542], [9.511, 7.389, 23.407], [2.511, 5.946, 24.927], [4.427, 1.073, 19.618], [6.228, 10.038, 20.606], [9.366, 4.947, 20.936], [2.464, 2.833, 21.054], [2.511, 3.506, 24.865], [0.755, 3.546, 22.915], [9.511, 0.701, 24.934], [2.51, 2.135, 23.396], [7.759, 3.546, 22.912], [0.235, 3.059, 18.778], [9.509, 5.946, 24.927], [0.761, 6.271, 23.113], [8.277, 4.601, 18.802], [0.76, 8.796, 22.925], [0.575, 3.682, 20.809], [0.76, 10.053, 24.508], [6.01, 7.388, 23.406], [6.008, 3.504, 24.866], [1.412, 0.718, 15.676], [1.139, 5.481, 19.948], [6.009, 6.371, 18.231], [4.261, 6.271, 23.108], [2.51, 8.758, 24.879], [1.339, 3.343, 17.408], [4.421, 0.222, 15.927], [0.366, 6.894, 13.114], [9.746, 9.214, 14.648], [8.211, 3.081, 14.196], [4.042, 4.124, 15.682], [8.207, 10.116, 12.378], [8.276, 3.913, 17.196], [3.668, 8.73, 12.075], [2.009, 4.95, 17.27], [6.783, 3.973, 14.576], [0.65, 7.173, 15.934], [10.203, 1.346, 14.268], [5.526, 6.304, 19.991], [9.674, 7.711, 21.199], [2.983, 10.159, 16.82], [5.97, 4.768, 20.664], [2.374, 1.964, 17.632], [2.102, 6.196, 15.876], [10.087, 7.507, 14.565], [5.574, 0.94, 16.96], [0.786, 0.271, 19.403], [3.489, 9.972, 13.287], [2.069, 9.947, 14.28], [9.647, 10.416, 13.366], [9.551, 4.508, 16.133], [9.854, 3.209, 14.839], [2.258, 5.581, 14.259], [3.7, 0.878, 12.264], [5.62, 2.744, 14.19], [4.474, 3.708, 18.667], [6.384, 9.058, 17.731], [6.462, 5.462, 13.689], [2.264, 6.872, 19.768], [8.369, 10.082, 18.996], [7.321, 7.673, 18.063]]}, "run_times": ["melt and quench of 2 cells with the learned potential PET-MAD, 64 runs (180 atoms): 3,212 to 9,440 s each on 4 vCPUs (AMD EPYC, Intel Xeon).", "r²SCAN relaxation, 128 runs (180 atoms): 86 to 940 s each on 16 vCPUs (AMD EPYC, Intel Xeon).", "HSE06 single point, 4 runs (180 atoms): 495 to 1,134 s each on 16 vCPUs (AMD EPYC)."]}